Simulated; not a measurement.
{"formula": "ScRh5In4", "space_group": "P4/mmm", "property": "plasma frequency and Fermi velocity", "method": {"name": "r²SCAN", "program": "The DFT code and BoltzTraP2 26.3.1", "known_error": "In our tests on 28 metals, its plasma frequencies missed the measured ones by 13% in the median and were mostly too high, most of all in the magnets Fe and FeSn, at 1.7 and 2.6 times the measured."}, "notes": ["The sums over the Fermi surface are at 300 K, without spin–orbit coupling. The plasma frequency is Drude's, unscreened. All electrons are taken to have one mean free path λ, which isn't calculated. Correlations that make electrons heavier are left out."], "caution": "Some of these results are doubtful; see the notes after them.", "values": {"plasma_frequency_eV": 3.69, "rms_fermi_velocity_1e5_m_per_s": 3.81, "resistivity_times_mean_free_path_1e-16_ohm_m2": 17.1, "lowest_plasma_frequency_eV": 2.9, "highest_plasma_frequency_eV": 4.03, "resistivity_times_mean_free_path_along_best_axis_1e-16_ohm_m2": 13.3, "resistivity_times_mean_free_path_along_worst_axis_1e-16_ohm_m2": 39.2}, "structure": {"cell": {"a": 3.228, "c": 15.793}, "sites": [["Sc", "1a", 0, 0, 0], ["Rh", "1d", 0.5, 0.5, 0.5], ["Rh", "2h", 0.5, 0.5, 0.0988], ["Rh", "2h", 0.5, 0.5, 0.2999], ["In", "2g", 0, 0, 0.1993], ["In", "2g", 0, 0, 0.3998]], "relaxed_in": "r²SCAN", "starting_structure": "a calculated one from the Alexandria database"}, "ground_state": {"method": "r²SCAN", "program": "dft", "energy_above_hull_meV_per_atom": 40, "magnetic_order": "none"}, "notes_on_the_results": {"notes": ["The plasma frequency is 4.03 eV in the ab plane and 2.90 along c, with a root mean square of 3.69. On their own k-mesh, these sums have 0.59 states per eV and atom at the Fermi level.", "The resistivity times λ is 13.3 × 10⁻¹⁶ Ω m² in the ab plane and 39.2 along c, with a harmonic mean of 17.1.", "A check of the slopes at some points suggests that the interpolation makes the plasma frequency about 3% too low."]}, "run_times": {"this_property": ["r²SCAN single point with band energies (10 atoms, 288 k-points, bands at 57 k-points): 17 s on 4 vCPUs (AMD EPYC).", "r²SCAN single point with band energies, 28 runs (10 atoms, 288 k-points): from 9 s (bands at 132 k-points) to 32 s (bands at 1,192 k-points) on 16 vCPUs (AMD EPYC), summing to 11 min.", "BoltzTraP2, band interpolation and Boltzmann transport, 5 runs (10 atoms): from 5 s (9 bands, 57 irreducible k-points) to 25 s (10 bands, 1,995 irreducible k-points) on 4 vCPUs (AMD EPYC), summing to 50 s.", "BoltzTraP2, band interpolation and Boltzmann transport, 2 runs (10 atoms, 10 bands): 2.2 min (5,400 irreducible k-points) and 25 min (14,309 irreducible k-points) on 32 vCPUs.", "Together these used 18 vCPU-hours."]}}